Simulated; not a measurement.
{"formula": "SmNiO3", "space_group": "Pnma", "property": "surface energy and work function", "of": {"face": "(1 0 0)", "termination": "2 O, with Sm at 0.82 Å beneath it as cut"}, "method": {"name": "r²SCAN on a slab", "program": "our DFT code", "known_error": "In our r²SCAN tests on four faces of Fe and Ni, work functions were 0.25 to 1.0 eV too low, and Fe's mean surface energy matched measurement; other magnets' are untested."}, "notes": ["The slab was started in the crystal's magnetic order, and no other was tried at the face.", "The surface stress is rough: in our test on one face of a metal, it went from 0.8 to 1.9 N/m with the mesh and the thickness.", "The moments are sizes, for each element's outermost atoms, however deep those lie. Each is within a sphere whose radius is about 0.4 of its atom's shortest bond, so a change in that bond at the face changes the value by that alone.", "The cut breaks 15.1 Sm–O (2.38 to 2.51 Å) and 10.0 Ni–O (1.96 Å) bonds per nm², for the two new faces together.", "The slab's atoms weren't shaken in DFT, so any distortion that orders the orbitals at the face may have been missed. In our tests with a U on six faces whose ions have a choice of orbitals, shaking lowered two surface energies, by 12 and 23%.", "The slab is bare and stoichiometric. A learned potential (PET-OMat) chose its cut and starting positions, from which r²SCAN relaxed it. A reconstruction may have been missed, and no other thickness was tried.", "The remaining notes are on the crystal's structure and ground state.", "Sm is calculated as trivalent, with its 4f electrons held in the core, so their moment and levels are left out. Its PAW file is pslibrary's, regenerated with an added f projector that was set by agreement with VASP.", "Without a U, r²SCAN can turn an insulating oxide or halide with moments into a metal.", "r²SCAN can give a metal moments that are too large, or that the real one lacks, and can choose the wrong order."], "caution": "Some of these results are doubtful; see the notes after them.", "structure": {"cell": {"a": 5.437, "b": 7.532, "c": 5.291}, "sites": [["Sm", "4c", 0.056, 0.25, 0.4872], ["Ni", "4a", 0, 0, 0], ["O", "4c", 0.4844, 0.25, 0.5809], ["O", "8d", 0.2073, 0.5429, 0.7074]], "relaxed_in": "r²SCAN", "starting_structure": "a measured one from the Crystallography Open Database", "slab": {"atoms": 40, "thickness_A": 10.9, "surface_cell": {"a": 5.29, "b": 7.53, "gamma": 90.0}}}, "values": {"surface_energy_J_per_m2": 1.48, "work_function_eV": 5.77, "tensile_surface_stress_averaged_over_directions_N_per_m": 1.2, "outer_atoms_move_out_from_slab_middle_A": {"O": -0.18}, "moment_within_spheres_of_topmost_atoms_μB": {"Ni": 0.83}, "their_moment_within_spheres_in_the_crystal_μB": {"Ni": 0.96}}, "ground_state": {"method": "r²SCAN", "program": "our DFT code", "energy_above_hull_meV_per_atom": 0, "magnetic_order_without_4f_moments": "ferromagnetic"}, "notes_on_the_results": {"notes": ["In r²SCAN+U (U = 2.4 eV on Ni) the crystal is a metal. Here it's relaxed and cut without the U, which our slabs keep only for closed shells, or for magnets with a clear gap. The slab's d or f electrons may still have settled in other orbitals than the crystal's, which isn't checked directly.", "The remaining notes are on the crystal's structure and ground state.", "Learned potentials relaxed some other structures of this formula and put them higher, and DFT didn't calculate them, so one may still be lower."]}, "run_times": {"this_property": ["The learned potential PET-OMat, first guess at the structure, which DFT may not use (20 atoms): 10 s on 4 vCPUs (AMD EPYC).", "The learned potential PET-OMat, screening and relaxations of candidate slabs, 4 runs: from 64 s (at most 96 atoms, 1 face) to 5.8 min (at most 96 atoms, 11 faces) on 16 vCPUs (AMD EPYC), summing to 11 min.", "Our DFT code, r²SCAN relaxation in a fixed cell (80 atoms, 20 k-points, spin-polarised, cell with vacuum, 12 steps): 20 s on one H100 GPU.", "Our DFT code, r²SCAN relaxation in a fixed cell, 4 runs (spin-polarised, cell with vacuum): from 58 s (40 atoms, 35 k-points, 6 steps) to 4.6 min (80 atoms, 20 k-points, 5 steps) on 16 vCPUs, summing to 11 min.", "Our DFT code, r²SCAN single point, 9 runs (spin-polarised): from 24 s (20 atoms, 990 k-points) to 10 min (80 atoms, 60 k-points, cell with vacuum) on 16 vCPUs, summing to 33 min.", "Together these used 14 vCPU-hours and 20 s of an H100.", "These runs were for 5 cuts of its faces together."]}}